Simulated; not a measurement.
{"formula": "Ti2CuSb3", "space_group": "P-4m2", "property": "orbital make-up of the electronic states", "method": {"name": "r²SCAN, with Löwdin's projections of the states", "program": "our DFT code", "known_error": "In our tests on 61 crystals, our DFT code and VASP agreed within 0.05 eV on a centre and 1 point on a share nine times in ten, but another choice of orbitals often changes a share by 10 to 60% of itself, and typically moves a centre by 0.1 eV, or by 0.3 for an early metal's d and 0.7 for a metal's p."}, "notes": ["Our DFT code projects the states on free atoms' orbitals, made orthogonal by Löwdin's method, and our own script averages over energy, so counts and shares are approximate.", "A shell's centre is the mean energy of the middle 80% of its filled states, over all its element's atoms, and its marks are the means around their 10% and 90% points. Its count includes its share of the bonds, so a formally empty shell has one too.", "Energies are from the Fermi level, and states are counted down to −12 eV, or −17 for Ti 3d, Sb 5s and Sb 5p. A shell may have gaps between its marks, so its centre is a mean and needn't be a level. Weight in a distant band can pull a mark far out, and the centre too.", "Densities of states are of both spins, and are converged to about 5%, except beside narrow peaks and in dips. Those at the Fermi level are averaged over about 0.1 eV, so beside a steep edge they take in its tail.", "The rest of the states lies in shells that aren't named, such as most elements' outer s, or in no orbital, as between the atoms. Most metals' empty p shells aren't projected on, so their neighbours' counts and shares take in part of that weight.", "These states are calculated without spin–orbit coupling, which would split Sb 5p."], "caution": "The crystal's structure or ground state is in some doubt; see the notes after the results.", "values": {"filled_shells": {"Ti 3d": {"electrons_per_atom": 3.0, "centre_eV": -1.57, "lower_mark_eV": -5.2, "upper_mark_eV": -0.2}, "Cu 3d": {"electrons_per_atom": 9.7, "centre_eV": -3.09, "lower_mark_eV": -4.0, "upper_mark_eV": -2.0}, "Sb 5s": {"electrons_per_atom": 1.7, "centre_eV": -9.43, "lower_mark_eV": -11.2, "upper_mark_eV": -5.2}, "Sb 5p": {"electrons_per_atom": 3.6, "centre_eV": -3.02, "lower_mark_eV": -6.0, "upper_mark_eV": -0.9}}, "states_at_the_fermi_level_per_eV_per_atom": 0.61, "mean_states_per_eV_per_atom_in_ranges_from_the_fermi_level": {"−1.5 to 0 eV": 0.78, "−0.3 to 0 eV": 0.69, "0 to 0.3 eV": 0.63, "0 to 1.5 eV": 0.56}, "shares_at_the_fermi_level_percent": {"Ti 3d": 68, "Sb 5p": 18, "Cu 3d": 4, "Sb 5s": 1, "the rest": 9}, "states_at_the_fermi_level_per_eV_per_atom_of_its_element": {"Ti 3d": 1.24, "Cu 3d": 0.14, "Sb 5s": 0.009, "Sb 5p": 0.22}}, "structure": {"cell": {"a": 3.782, "c": 8.285}, "sites": [["Ti", "2g", 0, 0.5, 0.2631], ["Cu", "1a", 0, 0, 0], ["Sb", "1b", 0.5, 0.5, 0], ["Sb", "2g", 0, 0.5, 0.6249]], "relaxed_in": "r²SCAN", "starting_structure": "a calculated one from the Materials Project"}, "ground_state": {"method": "r²SCAN", "program": "our DFT code", "energy_above_hull_meV_per_atom": 71, "magnetic_order": "ferromagnetic", "kind_of_order_is_decided_in_this_method": false}, "notes_on_the_results": {"notes": ["Within 1.5 eV of the Fermi level the density of states, per eV and atom and averaged over about 0.1 eV, is highest (1.09) at the lower end of that range. Within 1.5 eV of the Fermi level it is lowest (0.31) at +1.30 eV.", "The remaining notes are on the crystal's structure and ground state.", "The magnetic order is undecided, since the lowest states are too close to rank with confidence. DFT often gives a metal weak moments that the real one lacks, so this one's may not be real."]}, "run_times": {"this_property": ["Our DFT code, r²SCAN single point with density of states, 2 runs (6 atoms, 2,312-point k-mesh for the density of states, spin-polarised): 28 s (405 k-points) and 60 s (1,372 k-points) on 16 vCPUs (AMD EPYC)."]}}